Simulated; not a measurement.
{"formula": "Ca4Y3ScSe8", "space_group": "R-3m", "property": "band gap", "method": {"name": "HSE06, without phonons or spin–orbit coupling", "program": "dft", "known_error": "In our tests HSE06 closed several narrow gaps, of up to 0.3 eV, and an optical one of 0.75 eV. A zero can also be false where the real crystal has a lower symmetry."}, "notes": ["The calculation keeps the crystal's symmetry, so it could miss a gap that needs orbitals or charges to order, or atoms to pair."], "values": {"band_gap_eV": 0.0}, "structure": {"cell": {"a": 8.147, "c": 20.302}, "sites": [["Ca", "3a", 0, 0, 0], ["Ca", "9e", 0.5, 0, 0], ["Y", "9d", 0.5, 0, 0.5], ["Sc", "3b", 0, 0, 0.5], ["Se", "6c", 0, 0, 0.249], ["Se", "18h", 0.1634, 0.8366, 0.5805]], "relaxed_in": "r²SCAN", "starting_structure": "a calculated one from the Alexandria database"}, "ground_state": {"method": "r²SCAN", "program": "dft", "energy_above_hull_meV_per_atom": 30, "band_gap_eV": 0.0, "magnetic_order": "none"}, "run_times": {"this_property": ["HSE06 single point with band energies (16 atoms, 50 k-points, bands at 6 k-points): 2.5 min on 16 vCPUs (Intel Xeon)."]}}